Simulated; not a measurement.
{"step": "SiH3CH2CHCH2* → CH2CHCH2* + SiH3*", "face": "NiSi₂(111)", "about": "Part of a network of reactions for the thermal atomic layer deposition of NiSi2 on itself. The slab was cut from the crystal at rev-vdW-DF2's lattice (a = 5.437 Å), and is 10.9 Å thick, with its lowest 50% of atoms held and Si outermost. In rev-vdW-DF2 it had the lowest surface energy of 18 endings of 9 low-index faces that aren't polar, each in its smallest cell, at chemical potentials midway between those of the film's equilibria with its two neighbouring solids. In rev-vdW-DF2's tests of this slab with Cl, CO and an adatom, a finer k-mesh than the energies' moved an energy of adsorption by up to 0.02 eV (2.5%), a wider cell (where the site was the same) by 0.009 eV (1.1%), and more held layers by 0.01 eV (1.2%), where the percentages are of those energies' mean size.", "method": "Plane-wave PAW DFT in our DFT code. rev-vdW-DF2 made the structures and vibrations, from starts that learned potentials proposed, and r²SCAN+rVV10, optB88-vdW and RPBE are single points on those structures. optB88-vdW is close kin to rev-vdW-DF2, so their agreement shows little, and RPBE has no dispersion, so it binds large fragments too weakly. A star marks what is adsorbed. Each fragment is alone in its cell on a clean face, where a film that grows is crowded and rough. Energies are electronic, with no zero-point energy unless they say so. The slab is Ni36Si72, with its lowest 54 atoms held, in a cell of 1.15 nm² by 30 Å, with a dipole correction. Its k-mesh is 2×2 shifted for structures and 3×3 shifted for energies, which are extrapolated from a Gaussian smearing of 0.2 eV. Each energy had a search for lower electronic states. rev-vdW-DF2's also tested for a magnet, and the other methods have spin only where it found one. Wavenumbers are with the slab held still, so by the reduced mass the stretch of a bond to one of its atoms is too low, by up to about half where that atom is much the lighter. Reactants and products are each at their lowest found, and apart, from runs that aren't among those timed here. For a metal complex that any cycle doses, a whole silane, H2, O2, O3 and N2O, that is only among the forms in which it lands from the gas. Free molecules and solids were relaxed in rev-vdW-DF2 too, in cells and meshes of their own, and each method has one cutoff for them and the slab. Atoms count as bonded within 1.22 times the sum of their covalent radii plus 0.1 Å, and hollows of different stacking aren't told apart.", "search": "The learned potential PET-MAD began 18 scans and 40 guesses with the bonds half made, and refined the lowest, which it also tried at 24 other places. Another learned potential climbed from 32 copies of the lowest tops. DFT tried 4 of the lowest paths, and a lower one may exist. Moves between sites and conformers are taken to be faster than the step. One calculator jumped between all these structures, which is the likely cause of any warning on its trajectory's energy.", "known_errors": ["Against 15 barriers of small molecules on Ru, Rh, Ir and NiAl, derived from measurements (three are those of functionals that match molecular beams, one of them RPBE), the mean absolute error was 0.41 eV (46% of the mean size) in rev-vdW-DF2, 0.50 (55%) in r²SCAN+rVV10, 0.35 (39%) in optB88-vdW and 0.16 (18%) in RPBE. On average rev-vdW-DF2 put the 7 from the gas 0.56 eV (77%) too low, the 5 splittings on the surface 0.29 eV (31%) too low and the 3 recombinations 0.28 eV (22%) too high. In rev-vdW-DF2, 29 differences between them of over 0.2 eV (0.87 on average) were 58% off, and 86% had the right sign. So rev-vdW-DF2 missed our pass mark (0.2 eV and 25%, with differences under 50% off and 85% right in sign). RPBE met it. Trends between faces are barely tested. No measured case had a halogen, a precursor or a large ligand, or was on Mo or a silicide.", "A random 162 steps were searched again on PET-MAD alone, about three times as hard and from another seed. In rev-vdW-DF2 its top was over 0.1 eV lower (about 14% of a typical barrier) in 24, and that much higher in 11. Only 10 of the lower ones were converged saddles that lead to the products, and those were at most 0.5 eV lower.", "As a test of the program alone, VASP made r²SCAN+rVV10 single points on the same structures for 1099 steps of smaller fragments without spin. Its barriers differed from our DFT code's by a mean 0.004 eV (0.6% of their mean size), and by at most 0.03."], "outcome": "The top is a saddle that was converged on DFT's forces, with a negative curvature along its mode. DFT relaxations from its two sides gave the structures before and after it. Those could stop at 0.05 eV/Å, so either may be a shelf and no true minimum.", "top_above_the_reactants_eV": {"rev-vdW-DF2": 1.11, "r²SCAN+rVV10": 1.17, "optB88-vdW": 1.16, "RPBE": 1.26, "range": "0.15 eV, 13% of their mean size (0.06 eV without RPBE)"}, "top_above_the_free_molecule_eV": {"rev-vdW-DF2": 0.05, "r²SCAN+rVV10": -0.06, "optB88-vdW": 0.04, "RPBE": 1.01, "range": "1.07 eV, 369% of their mean size (0.11 eV without RPBE)", "signs": "differ"}, "reaction_energy_eV": {"rev-vdW-DF2": -0.43, "r²SCAN+rVV10": -0.51, "optB88-vdW": -0.42, "RPBE": -0.25, "range": "0.26 eV, 65% of their mean size (0.09 eV without RPBE)", "signs": "agree"}, "rates": {"about": "By transition-state theory, at kT/h over the highest in free energy of the top and the two sides, with no tunnelling, diffusion or count of equivalent paths. Where two fragments meet, a constant is per site, and is to be multiplied by both coverages. The adsorbate's atoms vibrate harmonically on a rigid slab, with imaginary modes and those under 50 cm⁻¹ raised to that, which understates the entropy of what is loosely bound.", "°C": [200, 300, 400], "forward": {"rev-vdW-DF2_zero_point_change_to_the_top_eV": -0.07, "rev-vdW-DF2_prefactor_over_the_top_at_300_°C_per_s": "7.2e+12", "log10_rate_constant_per_s": {"rev-vdW-DF2": [1.7, 3.7, 5.1], "r²SCAN+rVV10": [1.1, 3.2, 4.7], "optB88-vdW": [1.2, 3.3, 4.8], "RPBE": [0.1, 2.4, 4.0], "range": [1.6, 1.3, 1.1], "range_without_RPBE": [0.6, 0.5, 0.4]}}, "backward": {"rev-vdW-DF2_zero_point_change_to_the_top_eV": -0.03, "rev-vdW-DF2_prefactor_over_the_top_at_300_°C_per_s": "1.4e+13", "log10_rate_constant_per_s": {"rev-vdW-DF2": [-3.0, -0.1, 1.9], "r²SCAN+rVV10": [-4.4, -1.3, 0.9], "optB88-vdW": [-3.4, -0.5, 1.6], "RPBE": [-2.6, 0.2, 2.2], "range": [1.8, 1.5, 1.3], "range_without_RPBE": [1.4, 1.2, 1.0]}}, "from_the_gas": {"about": "Of an ideal gas that is trapped at every collision, and then either leaves or takes this step, on 15 sites a nm².", "collisions_per_site_and_s_at_10_Pa": [9500.0, 8600.0, 8000.0], "log10_chance_per_collision": {"rev-vdW-DF2": [-5.9, -5.7, -5.6], "r²SCAN+rVV10": [-4.8, -4.8, -4.8], "optB88-vdW": [-5.8, -5.7, -5.5], "RPBE": [-16.1, -14.2, -12.8], "range": [11.3, 9.4, 8.0], "range_without_RPBE": [1.1, 0.9, 0.8]}}}, "in_rev-vdW-DF2": {"apart": {"SiH3CH2CHCH2*": "C to 1 Si (×2)", "CH2CHCH2*": "C to 1 Si (×3)", "SiH3*": "Si to 1 Si"}, "along_the_path": {"before": {"eV_against_the_top_on_the_structures_mesh": -0.45, "parting_C6–Si9_Å": 1.9, "bonded": "no bond to the slab"}, "top": {"eV_against_the_top_on_the_structures_mesh": 0.0, "parting_C6–Si9_Å": 2.07, "bonded": "C to 1 Si; Si to 1 Si"}, "after": {"eV_against_the_top_on_the_structures_mesh": -1.24, "parting_C6–Si9_Å": 4.08, "bonded": "C to 1 Si; Si to 1 Si"}}, "at_the_top": {"bonds_to_the_slab_Å": {"C1–Si(s)": [2.03], "Si9–Si(s)": [2.66]}, "own_bonds_Å": {"C1–C4": 1.44, "C4–C6": 1.42, "C6–Si9": 2.07, "Si9–H10": 1.55, "Si9–H11": 1.51, "Si9–H12": 1.5}, "bader_charge_e": -0.36, "bader_charges_e": {"C1": -0.48, "C4": -0.01, "C6": -0.43, "Si9": 2.24}, "work_function_eV": {"clean": 4.74, "with_it": 4.3}, "largest_move_of_a_slab_atom_Å": 0.09, "wavenumbers_cm-1": "217i 54 88 89 147 172 224 259 321 365 469 523 665 709 738 810 831 881 902 986 996 1011 1050 1192 1223 1347 1411 1464 1717 2019 2111 2940 2968 3020 3035 3050", "structure_Å": "C1 0.00 0.00 2.06; H2 0.96 0.53 2.15; H3 -0.85 0.65 2.29; C4 -0.03 -1.26 2.74; H5 -0.99 -1.63 3.11; C6 1.10 -2.10 2.91; H7 1.22 -2.46 3.95; H8 2.05 -1.72 2.51; Si9 0.74 -4.08 2.45; H10 0.07 -5.06 1.45; H11 -0.38 -4.11 3.47; H12 1.90 -4.81 3.06; Si(s) -0.13 -0.16 0.04; Si(s) 1.77 -3.51 0.06"}}, "notes": ["SiH3CH2CHCH2* is taken as it lands from the gas, with no full bond from its Si to the slab. A form with one may be much lower, and may be the one in which it lands on another face."], "run_times": ["a search for a fragment's poses with the learned potential PET-MAD (120 atoms): 1,538 s on 16 vCPUs (AMD EPYC).", "a search for a step's saddles with the learned potential PET-MAD (120 atoms): 3,207 s on 16 vCPUs (AMD EPYC).", "rev-vdW-DF2 search for a saddle and its ends in our DFT code, with the learned potential PET-MAD choosing the steps, 2 runs (120 atoms): 947 to 982 s each on 16 vCPUs (AMD EPYC).", "rev-vdW-DF2 relaxation of a slab in our DFT code (108 atoms): 33 s on 16 vCPUs (AMD EPYC).", "rev-vdW-DF2 single point on a slab in our DFT code, with a search for lower electronic states, 3 runs (108 to 120 atoms): 26 to 371 s each on 16 vCPUs (AMD EPYC).", "r²SCAN+rVV10 single point on a slab in our DFT code, with a search for lower electronic states, 2 runs (108 to 120 atoms): 154 to 217 s each on 16 vCPUs (AMD EPYC).", "optB88-vdW single point on a slab in our DFT code, with a search for lower electronic states, 2 runs (108 to 120 atoms): 47 to 62 s each on 16 vCPUs (AMD EPYC).", "RPBE single point on a slab in our DFT code, with a search for lower electronic states, 2 runs (108 to 120 atoms): 34 to 49 s each on 16 vCPUs (AMD EPYC).", "searches for saddles and their ends with a learned potential, and not DFT (120 atoms): 42 s on one shared H100.", "rev-vdW-DF2 force constants of an adsorbate by finite differences in our DFT code, 2 runs (120 atoms): 555 to 659 s each on 16 vCPUs (AMD EPYC)."]}